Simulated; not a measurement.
{"formula": "Tl2Ag2ThS4", "space_group": "C2/m", "property": "Bader charges", "method": {"name": "r²SCAN+rVV10, with Bader's analysis of the density", "program": "our DFT code", "known_error": "In our tests on over 100 crystals, our DFT code's and VASP's mean charges of an element differed by 0.01 e in the median, and by about 0.3 e at most, in perchlorates, where our DFT code's match a calculation with all the electrons."}, "notes": ["Sites are numbered by element in the order of the structure's list, and are given only where an element's atoms differ by 0.05 e or more.", "A Bader charge is not an oxidation state: in a salt it's usually smaller, and in an alloy it also counts how the atoms share the space.", "Our own script averages the atoms' charges, and gives any maximum of the density on a bond between two like atoms of a non-metal or metalloid to those atoms.", "The values leave out spin–orbit coupling.", "The remaining notes are on the crystal's structure and ground state.", "r²SCAN+rVV10 puts Cu's and Ag's filled d levels too high, so such a compound's gap is typically 0.6 to 1.1 eV too narrow, and can close."], "structure": {"cell": {"a": 15.065, "b": 4.175, "c": 7.605, "beta": 111.48}, "sites": [["Tl", "4i", 0.1392, 0, 0.5709], ["Ag", "4i", 0.3183, 0, 0.0163], ["Th", "2a", 0, 0, 0], ["S", "4i", 0.1982, 0, 0.201], ["S", "4i", 0.4907, 0, 0.2396]], "relaxed_in": "r²SCAN+rVV10", "starting_structure": "a calculated one from the Alexandria database"}, "values": {"mean_charges_e": {"Tl": 0.62, "Ag": 0.31, "Th": 2.32, "S": -1.04}, "charges_of_unlike_sites_e": {"S1": -0.98, "S2": -1.11}, "mean_basin_volumes_Å3": {"Tl": 29.6, "Ag": 18.4, "Th": 20.4, "S": 26.5}}, "ground_state": {"method": "r²SCAN+rVV10", "program": "our DFT code", "energy_above_hull_meV_per_atom": 3, "magnetic_order": "none"}, "run_times": {"this_property": ["Our DFT code, r²SCAN+rVV10 single point with Bader charges (9 atoms, 200 k-points): 17 s on 16 vCPUs (Intel Xeon)."]}}